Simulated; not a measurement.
{"formula": "Cr3SCl7", "space_group": "P3m1", "property": "refractive index and optical absorption", "method": {"name": "r²SCAN+U+rVV10 by independent particles, moved to HSE06's gap, without excitons, local fields, phonons or spin–orbit coupling", "program": "dft", "known_error": "We have no test on magnets, and in our tests on 54 other crystals with direct gaps over 1.2 eV, it missed the refractive index measured below the gap by 3% on average."}, "notes": ["In a magnet one shift for all transitions is crude, and those within an ion's own shell, which colour many such crystals, are missing. Local fields would lower the index and the absorption most for light polarised perpendicular to its layers. In our tests on four layered semiconductors, that index less the one within the layers was 0.2 to 0.6 too high, so a large birefringence may be half the real one, and a small one many times too small or of the wrong sign.", "The onsets share the error of HSE06's gap. In our tests on 44 magnetic insulators of 3d metals, HSE06 missed the measured gap, mostly an edge of absorption, by 0.7 eV on average, and was usually too wide.", "The remaining notes are on the crystal's structure and ground state.", "In our tests on five chlorides and bromides, the gap in r²SCAN with a U was up to 1.5 eV too narrow.", "r²SCAN+U+rVV10 can choose the wrong magnetic order, or give one to a crystal that really has none."], "values": {"refractive_index_at_long_wavelengths": 2.11, "electronic_permittivity": 4.43, "refractive_index_at_589_nm": 2.2, "refractive_index_at_589_nm_by_polarisation": {"across c": 2.25, "along c": 2.1}, "birefringence_at_long_wavelengths": 0.12, "birefringence_at_589_nm": 0.147, "abbe_number": 14, "onset_of_direct_absorption_at_1_per_μm_eV": 3.33, "onset_above_band_gap_eV": 0.14, "onset_of_direct_absorption_at_10_per_μm_eV": 3.41, "direct_absorption_at_589_nm_per_μm": 0, "efficiency_of_an_ideal_solar_cell_0.5_μm_thick_by_direct_absorption_percent": 2.0}, "structure": {"cell": {"a": 6.896, "c": 5.729}, "sites": [["Cr", "3d", 0.1633, 0.8367, 0], ["S", "1a", 0, 0, 0.2257], ["Cl", "1b", "1/3", "2/3", 0.7543], ["Cl", "3d", 0.4943, 0.5057, 0.2252], ["Cl", "3d", 0.839, 0.161, 0.7657]], "relaxed_in": "r²SCAN+U+rVV10 (U = 1 eV on Cr)", "starting_structure": "a calculated one, made by putting other elements into a structure from the Materials Project or the Crystallography Open Database and relaxing it with the learned potential PET-OMat"}, "ground_state": {"method": "r²SCAN+U+rVV10", "program": "dft", "energy_above_hull_meV_per_atom": 14, "magnetic_order": "ferromagnetic"}, "notes_on_the_results": {"notes": ["Every transition is moved up by 1.11 eV, which makes the least direct gap 3.33 eV, as in HSE06. The band gap in HSE06 is 3.18 eV, and without phonons nothing is absorbed between the two.", "The transition across r²SCAN+U+rVV10's least direct gap, at L, is weak: its Kane energy 2|p|²/m is 0.11 eV, as a mean over polarisations (0.16 across c and 0.00 along c). The first transition at that point whose mean Kane energy is 1 eV or more lies 2.11 eV higher. But absorption is strong just above that gap, so the transition across the least direct gap doesn't describe the edge.", "The polarisations' onsets lie close together: their spread, from where one reaches 1 per μm to where all do, is 0.04 eV.", "Up to 10 eV, the mean ε₂, smoothed by 0.1 eV, has peaks of 3.5 at 4.5 eV and 5.3 at 5.8 eV.", "Sunlight (AM1.5G) offers 1.1 mA/cm² above the band gap of 3.18 eV, of which a film 500 nm thick on a mirror, with no reflection at its front, absorbs 0.7 by direct transitions. With only the radiative loss of a perfect absorber with that gap, a film's efficiency would be 2.0%."]}, "run_times": {"this_property": ["HSE06 single point with band energies (11 atoms, 36 k-points, bands at 2 k-points, spin-polarised): 20 s on 16 vCPUs (AMD EPYC).", "r²SCAN+U+rVV10 single point with independent-particle optics (11 atoms, 288 k-points, 113 bands, k·p interpolation between the k-points, spin-polarised): 57 s on 16 vCPUs (Intel Xeon).", "r²SCAN+U+rVV10 single point with independent-particle optics (11 atoms, 288 k-points, 1 k-point for the optics, 34 empty bands, spin-polarised): 71 s on 16 vCPUs (Intel Xeon).", "Together these used 39 vCPU-minutes."]}}